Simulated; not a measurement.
{"series": "La in place of the oxide's cation, in a stack of monoclinic HfO₂(010) between W(110) electrodes, by its depth", "what_changes": "its depth", "about": "These values are gathered from the members' own records, and the series may have further members that aren't given here. A pair of members is compared in the methods that have both. The methods disagree on it if two put it in opposite orders, each by more than any stated margin, and it's otherwise too close to tell if one is within that margin. Signs are counted likewise. A percentage is null where the mean size is within the margin. Agreement between methods doesn't show that they're right.", "quantities": [{"quantity": "the formation energy at the electrode's Fermi level, with atoms from their elements, in eV", "methods_and_checks": ["Plane-wave PAW DFT, with waves that fade out about a cutoff of 510 eV and end at 561, a shifted 2×2×1 k-mesh and 0.2 eV of Gaussian smearing, extrapolated to none. The meta-GGA r²SCAN relaxed all the atoms, and so did the screened hybrid HSE06 for a defect that was put over 3.5 Å into the oxide. The other values, with the meta-GGA LAK's and the GGA PBEsol's, are single points on r²SCAN's structures. Each functional's last run had a search for lower electronic states, and a free spin unless a note says otherwise. A hybrid gives the oxide the widest gap of these, and is the least suited to the metal. Against 10 measured barriers for electrons, in stacks with stoichiometric interfaces, HSE06 was 1.34 eV off on average (42% of their size), mostly too low. That failed our check, as it did no better between like cases than predicting no change. Against 8 measured barriers for electrons, in stacks with oxidised interfaces, HSE06 was 0.80 eV off on average (25% of their size), mostly too low. That failed our check, as it did no better between like cases than predicting no change. A defect's shift of the barrier had the measured sign in 9 of 9 cases in HSE06, as a median over sites, though 7 of those medians were under 0.1 eV. No formation energy or size of a shift was checked. The cell is neutral, so any charge on the defect comes from the electrodes, whose Fermi level sets it. Every value is for this cell's 9.4 × 10¹³ defects per cm², with no correction to a lone defect. Inside the oxide that density favours smaller charges, lowers a positive defect's levels and raises a negative one's. No value has vibrations or temperature."], "members": [{"member": "2.6 Å from the electrode's outer plane at interface 1, where Hf85 had five O", "HSE06": -0.04, "LAK": 0.25, "r²SCAN": -0.04, "PBEsol": -0.28}, {"member": "10.5 Å from the electrode's outer plane at interface 1, in the monoclinic HfO₂, where Hf159 had seven O", "note": "Its charge state is −1 in HSE06, LAK and r²SCAN.", "HSE06": 1.2, "LAK": 1.6, "r²SCAN": 1.18}], "agreement": {"margin": 0.05, "all methods": {"on_each_member's_sign": {"agree": 1, "disagree": 1}, "on_each_pair's_order": {"agree": 1, "disagree": 0}}, "LAK against HSE06": {"on_each_member's_sign": {"agree": 1, "disagree": 0, "too_close_to_tell": 1}, "on_each_pair's_order": {"agree": 1, "disagree": 0}, "mean_difference": 0.345, "mean_absolute_difference_as_percent_of_the_mean_size": 55.6, "mean_absolute_difference_in_changes_between_members_as_percent_of_their_mean_size": 8.9}, "r²SCAN against HSE06": {"on_each_member's_sign": {"agree": 1, "disagree": 0, "too_close_to_tell": 1}, "on_each_pair's_order": {"agree": 1, "disagree": 0}, "mean_difference": -0.01, "mean_absolute_difference_as_percent_of_the_mean_size": 1.6, "mean_absolute_difference_in_changes_between_members_as_percent_of_their_mean_size": 1.6}}}]}